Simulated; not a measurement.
{"formula": "CaZrRuO6", "space_group": "P-31c", "property": "orbital make-up of the electronic states", "method": {"name": "r²SCAN, with Löwdin's projections of the states", "program": "our DFT code", "known_error": "In our tests on 61 crystals, our DFT code and VASP agreed within 0.05 eV on a centre and 1 point on a share nine times in ten, but another choice of orbitals often changes a share by 10 to 60% of itself, and typically moves a centre by 0.1 eV, or by 0.3 for an early metal's d and 0.7 for a metal's p."}, "notes": ["Our DFT code projects the states on free atoms' orbitals, made orthogonal by Löwdin's method, and our own script averages over energy, so counts and shares are approximate.", "A shell's centre is the mean energy of the middle 80% of its filled states, over all its element's atoms, and its marks are the means around their 10% and 90% points. Its count includes its share of the bonds, so a formally empty shell has one too.", "What a shell has below the lowest energy that is counted, as in the 2s bands of N, O and F, is left out, so its count can be short.", "Energies are from the Fermi level, and states are counted down to −12 eV. A shell may have gaps between its marks, so its centre is a mean and needn't be a level. Weight in a distant band can pull a mark far out, and the centre too.", "Densities of states are of both spins, and are converged to about 5%, except beside narrow peaks and in dips. Those at the Fermi level are averaged over about 0.1 eV, so beside a steep edge they take in its tail.", "The rest of the states lies in shells that aren't named, such as most elements' outer s, or in no orbital, as between the atoms. Most metals' empty p shells aren't projected on, so their neighbours' counts and shares take in part of that weight.", "The empty d shell of Ca is projected on for the shares, and not for the counts.", "The d shell of Ca is wide enough to take in part of the neighbours' states, so its weight at the Fermi level can be too high.", "The remaining notes are on the crystal's structure and ground state.", "Without a U, r²SCAN can turn an insulating oxide or halide with moments into a metal.", "r²SCAN can give a metal moments that are too large, or that the real one lacks, and can choose the wrong order."], "caution": "The crystal's structure or ground state is in some doubt; see the notes after the results.", "structure": {"cell": {"a": 5.305, "c": 9.761}, "sites": [["Ca", "2b", 0, 0, 0], ["Zr", "2c", "1/3", "2/3", 0.25], ["Ru", "2d", "2/3", "1/3", 0.25], ["O", "12i", 0.0246, 0.3764, 0.6404]], "relaxed_in": "r²SCAN", "starting_structure": "a calculated one from the Alexandria database"}, "values": {"filled_shells": {"Zr 4d": {"electrons_per_atom": 1.7, "centre_eV": -3.7, "lower_mark_eV": -5.8, "upper_mark_eV": -1.6}, "Ru 4d": {"electrons_per_atom": 5.4, "centre_eV": -4.89, "lower_mark_eV": -6.1, "upper_mark_eV": -0.6}, "O 2p": {"electrons_per_atom": 4.9, "centre_eV": -2.79, "lower_mark_eV": -5.4, "upper_mark_eV": -1.2}}, "states_at_the_fermi_level_per_eV_per_atom": 0.47, "mean_states_per_eV_per_atom_in_ranges_from_the_fermi_level": {"−1.5 to 0 eV": 0.51, "−0.3 to 0 eV": 0.4, "0 to 0.3 eV": 0.37, "0 to 1.5 eV": 0.3}, "shares_at_the_fermi_level_percent": {"O 2p": 59, "Ru 4d": 36, "Zr 4d": 1, "Ca 3d": 1, "the rest": 3}, "states_at_the_fermi_level_per_eV_per_atom_of_its_element": {"Ca 3d": 0.043, "Zr 4d": 0.061, "Ru 4d": 1.51, "O 2p": 0.41}}, "ground_state": {"method": "r²SCAN", "program": "our DFT code", "energy_above_hull_meV_per_atom": 120, "magnetic_order": "ferromagnetic"}, "notes_on_the_results": {"notes": ["Within 1.5 eV of the Fermi level the density of states, per eV and atom and averaged over about 0.1 eV, is highest (1.42) at the lower end of that range. Unaveraged, it is under 0.002, as in a gap or a very light band, from about +0.28 to +0.68 eV.", "The remaining notes are on the crystal's structure and ground state.", "The Ru ions lie on a symmetry axis and, by a rough count from the net moment, may have their d level partly filled. Uniform strains that split it led to no clearly lower state, but no run started from a Jahn–Teller distortion that alternates from ion to ion. So r²SCAN could have missed a gap that needs such a distortion, or an order of the orbitals or charges.", "The ground state leaves out spin–orbit coupling, which is strong on Ru, and can change or remove the moments, and with them the order and any gap."]}, "run_times": {"this_property": ["Our DFT code, r²SCAN single point with density of states, 2 runs (18 atoms, 256 k-points, 1,372-point k-mesh for the density of states, spin-polarised): 45 to 50 s each on 16 vCPUs (AMD EPYC).", "Of these, the runs added for the analysis of the shells (methods run: r²SCAN) used 12 vCPU-minutes.", "Of these, the runs added for the analysis of the Fermi level (methods run: r²SCAN) used 13 vCPU-minutes.", "A calculation may also rest on runs that weren't added for it."]}}